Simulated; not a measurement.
{"series": "Sharp joins of Cu and Rh", "what_changes": "their faces or their orientation, and with those the strains of the match", "about": "These values are gathered from the members' own records, and the series may have further members that aren't given here. A pair of members is compared in the methods that have both. The methods disagree on it if two put it in opposite orders, each by more than any stated margin, and it's otherwise too close to tell if one is within that margin. Signs are counted likewise. A percentage is null where the mean size is within the margin. Agreement between methods doesn't show that they're right.", "quantities": [{"quantity": "the specific resistance at 300 K, in fΩ m²", "methods_and_checks": ["Landauer transmission at zero bias between perfect leads, by plane-wave DFT, with every method on one structure. The value is 1/G − (1/G₁ + 1/G₂)/2, where G₁ and G₂ are the ballistic conductances of the two leads alone. This method missed its lab check. On sharp joins of 27 pairs of elemental metals, the main method differed from the resistances measured in cold, mostly sputtered multilayers by a factor of 1.8 on average, with 16 too high, and several off by over threefold. A magnet counted by a quarter of the sum of its two spins' resistances. Without the 4 pairs that mix most in those samples the mean factor was 1.6. Where two pairs' measurements differ by over 75%, it ordered them rightly 83% of the time. Through a layer of h-BN it was many orders of magnitude under the one measurement, whose transferred sheet may not have been in clean contact. We found no usable measurement for a conducting liner, a residue or a compound's join."], "members": [{"member": "Cu(001) | Rh(001)", "note": "10:9 cells of Cu:Rh, with their closest rows 18° apart and strains of up to 0.4%. Other forms, in r²SCAN: 0.59 (0.01 J/m² higher).", "r²SCAN": 0.555, "PBEsol": 0.584, "LAK": 0.529}, {"member": "Cu(001) | Rh(001), strained to match atom for atom", "note": "4:4 cells of Cu:Rh, with their closest rows 0° apart and strains of up to 3.1%.", "r²SCAN": 0.5, "PBEsol": 0.535, "LAK": 0.491}, {"member": "Cu(110) | Rh(110)", "note": "9:8 cells of Cu:Rh, with their closest rows 19° apart and strains of up to 0.1%. The lower Cu is partly rebuilt. In each repeat 9 Cu sites, up to 2.5 Å beneath its perfect face, have no such atom within 0.8 Å. The nearest Cu to the worst of them is 1.38 Å away, and 0.3 Å deeper. Other forms, in r²SCAN: 0.66 (0.06 J/m² higher, the lowest with whole leads).", "r²SCAN": 0.663, "PBEsol": 0.67, "LAK": 0.661}, {"member": "Cu(111) | Rh(111)", "note": "13:12 cells of Cu:Rh, with their closest rows 16° apart and strains of up to 1.1%. Other forms, in r²SCAN: 0.449 (0.02 J/m² higher).", "r²SCAN": 0.422, "PBEsol": 0.427, "LAK": 0.418}, {"member": "Cu(111) | Rh(111), in a second orientation", "note": "16:13 cells of Cu:Rh, with their closest rows 14° apart and strains of up to 2.2%. Other forms, in r²SCAN: 0.478 (0.01 J/m² higher).", "r²SCAN": 0.461, "PBEsol": 0.469, "LAK": 0.451}, {"member": "Cu(111) | Rh(111), strained to match atom for atom", "note": "4:4 cells of Cu:Rh, with their closest rows 0° apart and strains of up to 3.1%. Other forms, in r²SCAN: 0.358 (0.02 J/m² higher).", "r²SCAN": 0.38, "PBEsol": 0.387, "LAK": 0.385}], "agreement": {"margin": 0.02, "all methods": {"on_each_member's_sign": {"agree": 6, "disagree": 0}, "on_each_pair's_order": {"agree": 15, "disagree": 0}}, "PBEsol against r²SCAN": {"on_each_member's_sign": {"agree": 6, "disagree": 0}, "on_each_pair's_order": {"agree": 15, "disagree": 0}, "mean_difference": 0.0152, "mean_absolute_difference_as_percent_of_the_mean_size": 3.1, "mean_absolute_difference_in_changes_between_members_as_percent_of_their_mean_size": 11.7}, "LAK against r²SCAN": {"on_each_member's_sign": {"agree": 6, "disagree": 0}, "on_each_pair's_order": {"agree": 15, "disagree": 0}, "mean_difference": -0.00767, "mean_absolute_difference_as_percent_of_the_mean_size": 1.9, "mean_absolute_difference_in_changes_between_members_as_percent_of_their_mean_size": 9.9}}}, {"quantity": "the work of adhesion (the least, where several interfaces were parted), in J/m²", "methods_and_checks": ["Plane-wave DFT, at 0 K, with the other methods as single points. Works of adhesion missed our lab check, on 12 similar pairs, nearly all with Cu. Clean cells at 0 K differed from the measurements, most of which were made hot, by 99% of their size on average (10 too high)."], "members": [{"member": "Cu(001) | Rh(001)", "note": "10:9 cells of Cu:Rh, with their closest rows 18° apart and strains of up to 0.4%.", "r²SCAN": 3.38, "PBEsol": 3.55, "RPBE": 2.52}, {"member": "Cu(001) | Rh(001), strained to match atom for atom", "note": "4:4 cells of Cu:Rh, with their closest rows 0° apart and strains of up to 3.1%.", "r²SCAN": 4.24, "PBEsol": 4.47, "RPBE": 3.27}, {"member": "Cu(110) | Rh(110)", "note": "9:8 cells of Cu:Rh, with their closest rows 19° apart and strains of up to 0.1%. The lower Cu is partly rebuilt. In each repeat 9 Cu sites, up to 2.5 Å beneath its perfect face, have no such atom within 0.8 Å. The nearest Cu to the worst of them is 1.38 Å away, and 0.3 Å deeper.", "r²SCAN": 3.25, "PBEsol": 3.52, "RPBE": 2.47}, {"member": "Cu(111) | Rh(111)", "note": "13:12 cells of Cu:Rh, with their closest rows 16° apart and strains of up to 1.1%.", "r²SCAN": 3.27, "PBEsol": 3.48, "RPBE": 2.46}, {"member": "Cu(111) | Rh(111), in a second orientation", "note": "16:13 cells of Cu:Rh, with their closest rows 14° apart and strains of up to 2.2%.", "r²SCAN": 3.35, "PBEsol": 3.59, "RPBE": 2.56}, {"member": "Cu(111) | Rh(111), strained to match atom for atom", "note": "4:4 cells of Cu:Rh, with their closest rows 0° apart and strains of up to 3.1%.", "r²SCAN": 3.68, "PBEsol": 3.91, "RPBE": 2.81}], "agreement": {"margin": 0.05, "all methods": {"on_each_member's_sign": {"agree": 6, "disagree": 0}, "on_each_pair's_order": {"agree": 12, "disagree": 0, "too_close_to_tell": 3}}, "PBEsol against r²SCAN": {"on_each_member's_sign": {"agree": 6, "disagree": 0}, "on_each_pair's_order": {"agree": 12, "disagree": 0, "too_close_to_tell": 3}, "mean_difference": 0.225, "mean_absolute_difference_as_percent_of_the_mean_size": 6.4, "mean_absolute_difference_in_changes_between_members_as_percent_of_their_mean_size": 9.5}, "RPBE against r²SCAN": {"on_each_member's_sign": {"agree": 6, "disagree": 0}, "on_each_pair's_order": {"agree": 12, "disagree": 0, "too_close_to_tell": 3}, "mean_difference": -0.847, "mean_absolute_difference_as_percent_of_the_mean_size": 24.0, "mean_absolute_difference_in_changes_between_members_as_percent_of_their_mean_size": 20.0}}}]}